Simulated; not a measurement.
{"formula": "Sc2TeSe2", "space_group": "Immm", "property": "point defect", "of": {"defect": "Mg on Sc's site"}, "method": {"name": "HSE06 supercell at one k-point, with the atoms held where r²SCAN+rVV10 left them after a search in PBEsol, and corrected for its size", "program": "VASP 6.6.1, with our DFT code for the band gap and the permittivities, and pydefect 0.10.1 for the correction"}, "notes": ["Charges from +1 to −1 were calculated, in a supercell of 50 atoms whose images lie 11.4 Å apart. There, at one mean-value k-point, away from Γ, VASP relaxed eight defect structures with PBEsol, and then, with r²SCAN+rVV10, the best at each charge that the defect held. A relaxation stops, often at its first step in the second functional, once it is predicted to gain under 4 meV more in the first or 8 meV in the second, and that gain is counted. One that runs out of steps may have up to 50 meV left. The size correction (after Kumagai and Oba) uses a static permittivity of 17 to 25 by axis.", "Only the nearest neighbours are listed, so longer bonds may be left out.", "A shallow level's depth isn't the hybrid's own, since the model takes its mass and permittivity from the study in r²SCAN.", "The remaining notes are on the crystal's structure and ground state.", "Without spin–orbit coupling, a narrow gap in r²SCAN+rVV10 of a compound of Sb, Te, Hg or Tl can be too wide as well as too narrow.", "With spin–orbit coupling a gap in r²SCAN+rVV10 is usually too narrow, so it needn't be nearer the real one than the gap without."], "caution": "Some of these results are doubtful; see the notes after them.", "structure": {"cell": {"a": 3.96, "b": 5.354, "c": 12.522}, "sites": [["Sc", "4i", 0, 0, 0.1687], ["Te", "2b", 0, 0.5, 0.5], ["Se", "4j", 0.5, 0, 0.3142]], "relaxed_in": "r²SCAN+rVV10", "starting_structure": "a calculated one, made by putting other elements into a structure from the Materials Project or the Crystallography Open Database and relaxing it with the learned potential PET-OMat"}, "values": {"host_band_gap_eV": 1.34, "stable_charges": [0, -1], "transition_levels": [{"charges": "0/-1", "above_valence_band_eV": 0.0, "below_conduction_band_eV": 1.34, "kind": "shallow acceptor"}]}, "ground_state": {"method": "r²SCAN+rVV10", "program": "our DFT code", "energy_above_hull_meV_per_atom": 33, "magnetic_order": "none"}, "notes_on_the_results": {"notes": ["VASP then ran HSE06 on two of the defect's structures and on the perfect cell, with the atoms held. Those are the states that were stable in r²SCAN or might become so, and the hybrid hasn't tested any other charge. The valence-band top is the perfect cell's highest level, moved by r²SCAN's step from its k-point to the true top, and the gap of 1.3 eV is HSE06's by our DFT code. These values leave out spin–orbit coupling, which narrows the ground state's gap by 0.15 eV.", "As the Fermi level rises through the gap, the defect's charge goes from 0 to −1. (0/−1) is shallow: no deeper state of its hole was found, and a hydrogen-like model with a calculated band mass of 0.27 free-electron masses binds it by under 0.01 eV. No positive state was found to be stable in the gap.", "Counting from the valence-band top, the study from r²SCAN+rVV10's energies, in the same gap, has (0/−1) shallow, under 0.01 eV from the valence-band top by a hydrogen-like model.", "At a charge of −1, it has 4 Se at 2.68 Å and 2 Te at 2.94 Å, where Sc had 4 Se at 2.69 Å and 2 Te at 2.90 Å.", "In HSE06 some of the charge is in a band at a charge of 0, so that state is left out.", "These further numbers aren't settled. A state at a charge of 0 isn't counted, since some of the charge is in a band. If it is counted, then by HSE06's own states, at 0 and −1, (0/−1) lies 0.23 eV inside the valence band. The energy of so spread a hole depends on the cell. At its one k-point, the perfect crystal's highest filled level lies 0.45 eV below the valence-band top, and the hole gains up to 0.10 eV by exchange with itself."], "on_the_method": {"known_error": "Only two deep acceptors' levels were checked, which were 0.06 and 0.13 eV deeper than measured."}}, "run_times": {"this_property": ["Our DFT code, r²SCAN single point, 2 runs (5 atoms): 7 s (72 k-points) and 12 s (320 k-points) on 4 vCPUs (AMD EPYC).", "Our DFT code, r²SCAN single point with band energies, 2 runs (5 atoms, 72 k-points): 8 s (bands at 28 k-points) and 10 s (bands at 78 k-points) on 4 vCPUs (AMD EPYC).", "Our DFT code, HSE06 single point with band energies (5 atoms, 135 k-points, bands at 6 k-points): 76 s on 16 vCPUs (AMD EPYC).", "Our DFT code, r²SCAN single point with band energies (5 atoms, 144 k-points, bands at 4 k-points): 7 s on 4 vCPUs (AMD EPYC).", "Our DFT code, r²SCAN DFPT Γ-point phonons, permittivity and Born charges with their ground state (5 atoms, 135 k-points, further k-points of its own for the field's response): 27 s on 16 vCPUs (AMD EPYC).", "pydefect, finite-size charge corrections, 11 runs: 2 to 4 s each on 4 vCPUs (AMD EPYC), summing to 33 s.", "Its runs, timed or not, include those on the perfect crystal, and the semilocal search for the defect's structures."]}}